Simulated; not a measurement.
{"formula": "Li2CaMnI6", "space_group": "R3", "property": "effective masses", "method": {"name": "r²SCAN+U+rVV10 without spin–orbit coupling or phonons, as the bare bands' conductivity masses, averaged over each edge's carriers at 300 K", "program": "The DFT code and BoltzTraP2 26.3.1"}, "notes": ["A carrier's mass is the harmonic mean over directions.", "The distance to the next band is the least at one k-point, among the states within 0.1 eV of the edge.", "Spin–orbit coupling on its heavy atoms can change the masses markedly.", "The moments are held in their order, which a real crystal may have lost at 300 K. Another order, even of nearly the same energy, can halve or double a heavy mass.", "These masses can depend strongly on the U, and with the same U two codes differed by a quarter in one of our tests. Real carriers in such a crystal may hop as small polarons, which are left out.", "The remaining notes are on the crystal's structure and ground state.", "In our tests on five chlorides and bromides, the gap in r²SCAN with a U was up to 1.5 eV too narrow.", "With spin–orbit coupling a gap in r²SCAN+U+rVV10 is usually too narrow, so it needn't be nearer the real one than the gap without.", "r²SCAN+U+rVV10 can choose the wrong magnetic order, or give one to a crystal that really has none."], "caution": "Some of these results are doubtful; see the notes after them.", "values": {"electron_mass_mₑ": 3.0, "electron_masses_by_direction_mₑ": {"in the ab plane": 2.4, "along c": 6.3}, "electron_density_of_states_mass_mₑ": 6.4, "effective_density_of_conduction_states_at_300_K_per_cm3": 4e+20, "distance_to_the_next_conduction_band_of_its_spin_eV": 0.03, "hole_mass_mₑ": 3.5, "hole_masses_by_direction_mₑ": {"in the ab plane": 2.9, "along c": 5.9}, "hole_density_of_states_mass_mₑ": 8.4, "effective_density_of_valence_states_at_300_K_per_cm3": 6.1e+20, "distance_to_the_next_valence_band_of_its_spin_eV": 0.0}, "structure": {"cell": {"a": 7.429, "c": 20.612}, "sites": [["Li", "3a", 0, 0, 0], ["Li", "3a", 0, 0, 0.4981], ["Ca", "3a", 0, 0, 0.1836], ["Mn", "3a", 0, 0, 0.6823], ["I", "9b", 0.0046, 0.3358, 0.7557], ["I", "9b", 0.0152, 0.6959, 0.594]], "relaxed_in": "r²SCAN+U+rVV10 (U = 1.7 eV on Mn)", "starting_structure": "a calculated one from the Alexandria database"}, "ground_state": {"method": "r²SCAN+U+rVV10", "program": "dft", "energy_above_hull_meV_per_atom": 36, "magnetic_order": "antiferromagnetic", "kind_of_order_is_decided_in_this_method": false}, "notes_on_the_results": {"notes": ["The magnetic cell is twice as large as the crystal's primitive cell. That folds the bands, so the next band can be the same one, brought from another wavevector.", "The remaining notes are on the crystal's structure and ground state.", "The magnetic order is undecided, since the lowest states are too close to rank with confidence. The spins lie 7.4 Å or more apart and hardly couple, so they would be paramagnetic at all but the lowest temperatures.", "The ground state's band edges weren't searched for again with spin–orbit coupling, so its gap with that may be too wide."], "on_the_method": {"known_error": "We have no test on magnets or on bands as narrow as its holes', whose masses depend strongly on the functional and the U, and whose real carriers often hop as small polarons."}}, "run_times": {"this_property": ["r²SCAN+U+rVV10 single point with band energies, 7 runs (20 atoms, 64 k-points, spin-polarised): from 33 s (bands at 18 k-points) to 9.4 min (bands at 320 k-points) on 16 vCPUs (Intel Xeon), summing to 28 min.", "BoltzTraP2, band interpolation and Boltzmann transport (20 atoms, 30 bands, 429 irreducible k-points): 15 s on 4 vCPUs (AMD EPYC).", "Together these used 7.4 vCPU-hours."]}}